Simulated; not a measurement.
{"property": "core-level binding energies and their shifts (XPS)", "surface": "bare W(110)", "species": "H2 (hydrogen), after a reaction on the surface. It is split into 2 × H (bonded to the surface's W). Within the adsorbate 1 H–H bond opened.", "structure_from": "r²SCAN+rVV10 in our DFT code relaxed it, after a search with a learned potential. That search was for the whole adsorbate and met this product on the way, so other products may lie lower, and the barrier to it wasn't calculated. In that functional it lies at -1.66 eV from the clean slab and the free adsorbate.", "series": ["Core levels of the products of the adsorption of light diatomic gases on bare W(110), changing the molecule", "Core levels of the products of the adsorption of H2 on the close-packed faces of bare metals, changing the metal", "Core levels of the products of the adsorption of H2 on the metals, nitrides and oxides that meet in selective deposition, changing the surface"], "slab": "The slab was cut from the bulk crystal, with 4 atomic layers. The lowest 2 are held at the bulk's places. Here its cell has 64 W and 2 H in all, on 1.13 nm², which makes 0.88 of the added species per nm².", "definition": "A binding energy is the energy that takes one electron out of that atom's core shell, with the other electrons relaxed and the nuclei held, as in the main line of an X-ray photoelectron spectrum (XPS). It counts from the Fermi level. For a shift from a gas, the clean face's work function is added. A shift is this line less the other, so that a positive one is a higher binding energy. Its initial-state part is the change in the depth of the shell's Kohn–Sham level without a hole, and its final-state part is the rest, which is negative where the hole is better screened. Satellites, multiplets and vibrations are left out.", "method": "Plane-wave PAW DFT in VASP 6.6.1, in r²SCAN, RPBE and PBEsol, all on that one structure, with a cutoff of 450 eV, real-space projectors, Gaussian smearing of 0.15 eV, a Γ-centred 3×3 mesh, and the Coulomb kernel cut off across the vacuum. The PAW files are W_sv_GW and H. Each energy is the difference of two self-consistent total energies, with and without the hole (ΔSCF). The hole is spherical and has no spin, and the rest of the core is frozen. The runs have no spin. The electron goes to the Fermi level. Our own classical correction, for a charge and its mirror image with the calculated dipole, takes out the repulsion of the hole's periodic images. Charges are Bader's, from critic2, and count the hole's own. They're only a rough guide to a shift, since a hole makes its atom's basin swell, and the border between two atoms of one element moves easily. So a species' gain of Bader electrons overstates what the hole draws from the slab, most of all where its atom is bonded to the surface. A bond here is a distance within about 0.4 Å of the sum of two covalent radii.", "scale": "The calculation gives only differences, so each functional is made to match one measured line of each element, which no shift depends on: W 4f7/2 at 31.4 eV from the Fermi level in tungsten (as given by the X-Ray Data Booklet).", "known_errors": "Our lab check was on faces of metals, clean and with atoms or small molecules. r²SCAN missed 19 measured shifts of the substrate's own top atoms by 0.07 eV on average, or 20% of their mean size (RPBE by 0.06 eV and PBEsol by 0.06 eV), and by 0.1 at most, and had the right sign in 15 of the 15 of 0.2 eV or more. It missed 34 binding energies by 0.20 eV on average, or 0.05% (RPBE by 0.26 eV and PBEsol by 0.27 eV), and by 0.7 at most. In a change of those from one species or surface to another it missed by 0.29 eV, or 23% of the changes' mean size. That met our own marks. It had no case like this one, with such a species on this sort of substrate, so these values' errors may be larger. On the molecules by which we chose the PAW files, r²SCAN's shifts differed on average from those of all-electron PySCF, whose whole core relaxes, by 0.07 eV for W (1%; 4 molecules; 0.03 eV in the final-state part alone). In tests on Al, Cu or Ru, a line moved by 0.02 eV on average and 0.07 at most with the holes twice as far apart, at the same coverage (6 holes, in PBEsol); by 0.01 eV on average and 0.02 at most with a finer k-mesh (6 holes, in PBEsol); by 0.04 eV on average and 0.14 at most with a cutoff of 600 eV and exact projectors (6 holes, in r²SCAN). At the top of a tall species the holes' distance moved one by 0.11 eV. No thicker slab of a metal was tested. No shift of a surface species from a free molecule was checked against measurements, and such a one also has the error of the face's vacuum level. The lines are for this coverage, and include the field of the species in the other cells. In three PBEsol tests outside metals, a quarter of the coverage moved a line by 0.14 to 0.37 eV, or 14 to 27% of the species' change to the vacuum level. A line also depends on its structure: bonds 0.02 Å shorter moved one molecule's Hf 4f by 0.22 eV.", "substrate": {"about": "Its own lines are of a hole in a supercell of 64 atoms of the bulk crystal, at the slab's calculated lattice. The scales' crystals have lattices of their own, so even a pure metal's line can differ a little from the one that sets its scale.", "binding_energy_eV": {"W 4f7/2": {"r²SCAN": 31.39, "RPBE": 31.39, "PBEsol": 31.39}}, "clean_face's_work_function_eV": {"r²SCAN": 4.92, "RPBE": 4.68, "PBEsol": 4.92}, "work_function_with_the_species_in_r²SCAN_eV": 4.86}, "lines": [{"line": "W 4f7/2", "atom": "W1", "which_is": "surface W bonded to 2 H and 10 W", "atoms_like_it_with_itself": 1, "bond_lengths_ang": {"H": [1.87, 1.91], "W": "2.70 to 3.17"}, "height_over_the_clean_face's_outermost_heavy_atom_ang": 0.0, "binding_energy_eV": {"r²SCAN": 31.24, "RPBE": 31.25, "PBEsol": 31.25}, "shifts": [{"from": "the substrate's own line", "eV": {"r²SCAN": -0.15, "RPBE": -0.14, "PBEsol": -0.14}, "initial-state_part_in_r²SCAN_eV": -0.04, "final-state_part_in_r²SCAN_eV": -0.11}], "in_r²SCAN": {"bader_charge_without_and_with_the_hole_e": [0.32, -0.27], "correction_for_the_hole's_images_already_included_eV": 0.0}}, {"line": "W 4f7/2", "atom": "W2", "which_is": "surface W bonded to H and 10 W", "atoms_like_it_with_itself": 3, "bond_lengths_ang": {"H": [2.05], "W": "2.69 to 3.16"}, "height_over_the_clean_face's_outermost_heavy_atom_ang": 0.0, "binding_energy_eV": {"r²SCAN": 31.22, "RPBE": 31.22, "PBEsol": 31.22}, "shifts": [{"from": "the substrate's own line", "eV": {"r²SCAN": -0.18, "RPBE": -0.17, "PBEsol": -0.17}, "initial-state_part_in_r²SCAN_eV": 0.02, "final-state_part_in_r²SCAN_eV": -0.2}], "in_r²SCAN": {"bader_charge_without_and_with_the_hole_e": [0.09, -0.49], "range_of_the_like_atoms'_initial-state_shifts_from_this_one_eV": [-0.04, 0.01], "correction_for_the_hole's_images_already_included_eV": 0.0}}], "agreement_of_the_functionals": {"shifts_whose_sign_they_agree_on": 2, "shifts_whose_sign_they_disagree_on": 0, "their_mean_span": "0.01 eV, or 6% of the shifts' mean size"}, "clean_face's_top_atoms'_binding_energies_in_r²SCAN_eV": ["W bonded to 10 W, 0.0 Å deep: 31.16", "W bonded to 14 W, 2.2 Å deep: 31.40"], "structure": {"about": "In Å, with z along the outward normal. The atoms with lines are numbered, and the rest of the species and the slab's nearest atoms follow.", "cell_ang": [[10.951, 0.0, 0.0], [-3.65, 10.325, 0.0], [0.0, 0.0, 18.0]], "atoms": ["W1 0.00 0.00 0.00", "W2 -0.94 2.59 -0.02", "H 1.33 -0.22 1.30", "H -1.29 0.91 1.08", "W -0.03 3.87 -2.21", "W 0.89 1.28 -2.20", "W -1.85 1.28 -2.20", "W 2.70 -0.03 0.00", "W -1.85 5.15 -0.04", "W -0.94 -1.30 -2.21", "W 1.80 2.59 -0.06", "W -2.76 0.00 -0.02", "W -3.70 2.59 -0.04", "W 0.89 -2.61 -0.05", "W -2.76 3.86 -2.20", "W 1.80 -1.30 -2.20", "W 0.88 5.15 -0.04", "W -1.84 -2.58 -0.05"]}, "run_times": ["the ground state of a slab in VASP, in PBEsol and then RPBE and then r²SCAN (66 atoms): 7,178 s on 16 vCPUs (AMD EPYC).", "a core hole of a slab in VASP, in PBEsol and then RPBE and then r²SCAN, 2 runs (66 atoms): 5,499 to 10,941 s each on 16 vCPUs (AMD EPYC)."]}